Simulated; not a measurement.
{"series": "A molecule breaks one of a surface atom's bonds (the etchant: HF; the proton's relay: NH₃; the surface: amorphous Si₂N₂O with 1.7 NH₂, 3.4 OH and 3.4 NH per nm²; the site: 1; the atom's end groups: F; the atom's bonds to the solid: 3; the kind of bond: one to the solid)", "what_changes": "the bond", "about": "These values are gathered from the members' own records, and the series may have further members that aren't given here. A pair of members is compared in the methods that have both. The methods disagree on it if two put it in opposite orders, each by more than any stated margin, and it's otherwise too close to tell if one is within that margin. Signs are counted likewise. A percentage is null where the mean size is within the margin. Agreement between methods doesn't show that they're right.", "quantities": [{"quantity": "the barrier from the lowest earlier minimum on the surface to the saddle, in eV", "methods_and_checks": ["Plane-wave PAW DFT on slabs in VASP 6.6.1, with no zero-point terms. A learned potential proposed the structures, r²SCAN+rVV10 converged them, and any other method is a single point on those. Where 17 saddles from the same search were set against experiments, mostly for small molecules on silicon and metals, r²SCAN+rVV10's energy from the gas was off by 0.38 eV on average (70% of their mean size), and too low in 16. Against seven measured activation energies of eliminations from silanes, halodisilanes and germanes in the gas, r²SCAN+rVV10 with zero-point terms was off by 0.18 eV on average (8%), and missed our mark on the changes between like reactions (0.28 eV off, or about 100% of their mean size). On those molecules ωB97M-V (7%) and CCSD(T) (5%) met our marks. The highest step of one atom's removal didn't predict the measured activation energies of eight whole etches of Si and SiO₂, and missed our mark. Three of those, all by halogens or their atoms, had a stage for which no path to a stable product was found, and the other five were off by 0.8 eV on average (about 80%). These checks, and any counts of repeated searches, are from calculations in our DFT code, another code. The quickest 26 of 28 steps that were searched afresh in both codes had the same sort of outcome, though in one a search found only a part of the path. Their r²SCAN+rVV10 barriers and other energies differed by a mean 0.018 eV (under 2%), and by at most 0.05 eV but for two reaction energies (0.13 and 0.28 eV), whose searches probably found different products. The other 2 weren't compared. RPBE has no dispersion term, so can put a state that dispersion binds, as it does a large adsorbed molecule, far too high. The methods' agreement is therefore also counted without it."], "members": [{"member": "to *NH (a back bond)", "note": "Its own record lists a doubt. In its adsorbed complex a proton is shared or has passed to a base.", "r²SCAN+rVV10": 0.68, "HSE06-D3(BJ)": 0.72, "rev-vdW-DF2": 0.69, "RPBE": 0.79}, {"member": "to *O (a back bond)", "note": "Its own record lists a doubt. In its adsorbed complex a proton is shared or has passed to a base.", "r²SCAN+rVV10": 1.12, "HSE06-D3(BJ)": 1.29, "rev-vdW-DF2": 1.15, "RPBE": 1.49}], "agreement": {"margin": 0.03, "all methods but RPBE": {"on_each_member's_sign": {"agree": 2, "disagree": 0}, "on_each_pair's_order": {"agree": 1, "disagree": 0}}, "all methods": {"on_each_member's_sign": {"agree": 2, "disagree": 0}, "on_each_pair's_order": {"agree": 1, "disagree": 0}}, "HSE06-D3(BJ) against r²SCAN+rVV10": {"on_each_member's_sign": {"agree": 2, "disagree": 0}, "on_each_pair's_order": {"agree": 1, "disagree": 0}, "mean_difference": 0.105, "mean_absolute_difference_as_percent_of_the_mean_size": 11.7, "mean_absolute_difference_in_changes_between_members_as_percent_of_their_mean_size": 29.5}, "rev-vdW-DF2 against r²SCAN+rVV10": {"on_each_member's_sign": {"agree": 2, "disagree": 0}, "on_each_pair's_order": {"agree": 1, "disagree": 0}, "mean_difference": 0.02, "mean_absolute_difference_as_percent_of_the_mean_size": 2.2, "mean_absolute_difference_in_changes_between_members_as_percent_of_their_mean_size": 4.5}, "RPBE against r²SCAN+rVV10": {"on_each_member's_sign": {"agree": 2, "disagree": 0}, "on_each_pair's_order": {"agree": 1, "disagree": 0}, "mean_difference": 0.24, "mean_absolute_difference_as_percent_of_the_mean_size": 26.7, "mean_absolute_difference_in_changes_between_members_as_percent_of_their_mean_size": 59.1}}}, {"quantity": "the largest rise on the whole way from the reactants to the products, any desorption included, in eV", "methods_and_checks": ["Plane-wave PAW DFT on slabs in VASP 6.6.1, with no zero-point terms. A learned potential proposed the structures, r²SCAN+rVV10 converged them, and any other method is a single point on those. Where 17 saddles from the same search were set against experiments, mostly for small molecules on silicon and metals, r²SCAN+rVV10's energy from the gas was off by 0.38 eV on average (70% of their mean size), and too low in 16. Against seven measured activation energies of eliminations from silanes, halodisilanes and germanes in the gas, r²SCAN+rVV10 with zero-point terms was off by 0.18 eV on average (8%), and missed our mark on the changes between like reactions (0.28 eV off, or about 100% of their mean size). On those molecules ωB97M-V (7%) and CCSD(T) (5%) met our marks. The highest step of one atom's removal didn't predict the measured activation energies of eight whole etches of Si and SiO₂, and missed our mark. Three of those, all by halogens or their atoms, had a stage for which no path to a stable product was found, and the other five were off by 0.8 eV on average (about 80%). These checks, and any counts of repeated searches, are from calculations in our DFT code, another code. The quickest 26 of 28 steps that were searched afresh in both codes had the same sort of outcome, though in one a search found only a part of the path. Their r²SCAN+rVV10 barriers and other energies differed by a mean 0.018 eV (under 2%), and by at most 0.05 eV but for two reaction energies (0.13 and 0.28 eV), whose searches probably found different products. The other 2 weren't compared. RPBE has no dispersion term, so can put a state that dispersion binds, as it does a large adsorbed molecule, far too high. The methods' agreement is therefore also counted without it."], "members": [{"member": "to *NH (a back bond)", "note": "Its own record lists a doubt. In its adsorbed complex a proton is shared or has passed to a base.", "r²SCAN+rVV10": 0.68, "HSE06-D3(BJ)": 0.72, "rev-vdW-DF2": 0.69, "RPBE": 0.79}, {"member": "to *O (a back bond)", "note": "Its own record lists a doubt. In its adsorbed complex a proton is shared or has passed to a base.", "r²SCAN+rVV10": 1.12, "HSE06-D3(BJ)": 1.29, "rev-vdW-DF2": 1.15, "RPBE": 1.49}], "agreement": {"margin": 0.03, "all methods but RPBE": {"on_each_member's_sign": {"agree": 2, "disagree": 0}, "on_each_pair's_order": {"agree": 1, "disagree": 0}}, "all methods": {"on_each_member's_sign": {"agree": 2, "disagree": 0}, "on_each_pair's_order": {"agree": 1, "disagree": 0}}, "HSE06-D3(BJ) against r²SCAN+rVV10": {"on_each_member's_sign": {"agree": 2, "disagree": 0}, "on_each_pair's_order": {"agree": 1, "disagree": 0}, "mean_difference": 0.105, "mean_absolute_difference_as_percent_of_the_mean_size": 11.7, "mean_absolute_difference_in_changes_between_members_as_percent_of_their_mean_size": 29.5}, "rev-vdW-DF2 against r²SCAN+rVV10": {"on_each_member's_sign": {"agree": 2, "disagree": 0}, "on_each_pair's_order": {"agree": 1, "disagree": 0}, "mean_difference": 0.02, "mean_absolute_difference_as_percent_of_the_mean_size": 2.2, "mean_absolute_difference_in_changes_between_members_as_percent_of_their_mean_size": 4.5}, "RPBE against r²SCAN+rVV10": {"on_each_member's_sign": {"agree": 2, "disagree": 0}, "on_each_pair's_order": {"agree": 1, "disagree": 0}, "mean_difference": 0.24, "mean_absolute_difference_as_percent_of_the_mean_size": 26.7, "mean_absolute_difference_in_changes_between_members_as_percent_of_their_mean_size": 59.1}}}, {"quantity": "the saddle's energy from the gas, in eV", "methods_and_checks": ["Plane-wave PAW DFT on slabs in VASP 6.6.1, with no zero-point terms. A learned potential proposed the structures, r²SCAN+rVV10 converged them, and any other method is a single point on those. Where 17 saddles from the same search were set against experiments, mostly for small molecules on silicon and metals, r²SCAN+rVV10's energy from the gas was off by 0.38 eV on average (70% of their mean size), and too low in 16. Against seven measured activation energies of eliminations from silanes, halodisilanes and germanes in the gas, r²SCAN+rVV10 with zero-point terms was off by 0.18 eV on average (8%), and missed our mark on the changes between like reactions (0.28 eV off, or about 100% of their mean size). On those molecules ωB97M-V (7%) and CCSD(T) (5%) met our marks. The highest step of one atom's removal didn't predict the measured activation energies of eight whole etches of Si and SiO₂, and missed our mark. Three of those, all by halogens or their atoms, had a stage for which no path to a stable product was found, and the other five were off by 0.8 eV on average (about 80%). These checks, and any counts of repeated searches, are from calculations in our DFT code, another code. The quickest 26 of 28 steps that were searched afresh in both codes had the same sort of outcome, though in one a search found only a part of the path. Their r²SCAN+rVV10 barriers and other energies differed by a mean 0.018 eV (under 2%), and by at most 0.05 eV but for two reaction energies (0.13 and 0.28 eV), whose searches probably found different products. The other 2 weren't compared. RPBE has no dispersion term, so can put a state that dispersion binds, as it does a large adsorbed molecule, far too high. The methods' agreement is therefore also counted without it."], "members": [{"member": "to *NH (a back bond)", "note": "Its own record lists a doubt. In its adsorbed complex a proton is shared or has passed to a base.", "r²SCAN+rVV10": -0.95, "HSE06-D3(BJ)": -0.82, "rev-vdW-DF2": -0.89, "RPBE": -0.05}, {"member": "to *O (a back bond)", "note": "Its own record lists a doubt. In its adsorbed complex a proton is shared or has passed to a base.", "r²SCAN+rVV10": -0.52, "HSE06-D3(BJ)": -0.25, "rev-vdW-DF2": -0.43, "RPBE": 0.65}], "agreement": {"margin": 0.03, "all methods but RPBE": {"on_each_member's_sign": {"agree": 2, "disagree": 0}, "on_each_pair's_order": {"agree": 1, "disagree": 0}}, "all methods": {"on_each_member's_sign": {"agree": 1, "disagree": 1}, "on_each_pair's_order": {"agree": 1, "disagree": 0}}, "HSE06-D3(BJ) against r²SCAN+rVV10": {"on_each_member's_sign": {"agree": 2, "disagree": 0}, "on_each_pair's_order": {"agree": 1, "disagree": 0}, "mean_difference": 0.2, "mean_absolute_difference_as_percent_of_the_mean_size": 27.2, "mean_absolute_difference_in_changes_between_members_as_percent_of_their_mean_size": 32.6}, "rev-vdW-DF2 against r²SCAN+rVV10": {"on_each_member's_sign": {"agree": 2, "disagree": 0}, "on_each_pair's_order": {"agree": 1, "disagree": 0}, "mean_difference": 0.075, "mean_absolute_difference_as_percent_of_the_mean_size": 10.2, "mean_absolute_difference_in_changes_between_members_as_percent_of_their_mean_size": 7.0}, "RPBE against r²SCAN+rVV10": {"on_each_member's_sign": {"agree": 1, "disagree": 1}, "on_each_pair's_order": {"agree": 1, "disagree": 0}, "mean_difference": 1.03, "mean_absolute_difference_as_percent_of_the_mean_size": 140.8, "mean_absolute_difference_in_changes_between_members_as_percent_of_their_mean_size": 62.8}}}, {"quantity": "the adsorption energy, in eV", "methods_and_checks": ["Plane-wave PAW DFT on slabs in VASP 6.6.1, with no zero-point terms. A learned potential proposed the structures, r²SCAN+rVV10 converged them, and any other method is a single point on those. Where 17 saddles from the same search were set against experiments, mostly for small molecules on silicon and metals, r²SCAN+rVV10's energy from the gas was off by 0.38 eV on average (70% of their mean size), and too low in 16. Against seven measured activation energies of eliminations from silanes, halodisilanes and germanes in the gas, r²SCAN+rVV10 with zero-point terms was off by 0.18 eV on average (8%), and missed our mark on the changes between like reactions (0.28 eV off, or about 100% of their mean size). On those molecules ωB97M-V (7%) and CCSD(T) (5%) met our marks. The highest step of one atom's removal didn't predict the measured activation energies of eight whole etches of Si and SiO₂, and missed our mark. Three of those, all by halogens or their atoms, had a stage for which no path to a stable product was found, and the other five were off by 0.8 eV on average (about 80%). These checks, and any counts of repeated searches, are from calculations in our DFT code, another code. The quickest 26 of 28 steps that were searched afresh in both codes had the same sort of outcome, though in one a search found only a part of the path. Their r²SCAN+rVV10 barriers and other energies differed by a mean 0.018 eV (under 2%), and by at most 0.05 eV but for two reaction energies (0.13 and 0.28 eV), whose searches probably found different products. The other 2 weren't compared. RPBE has no dispersion term, so can put a state that dispersion binds, as it does a large adsorbed molecule, far too high. The methods' agreement is therefore also counted without it."], "members": [{"member": "to *NH (a back bond)", "note": "Its own record lists a doubt. In its adsorbed complex a proton is shared or has passed to a base.", "r²SCAN+rVV10": -1.63, "HSE06-D3(BJ)": -1.54, "rev-vdW-DF2": -1.58, "RPBE": -0.84}, {"member": "to *O (a back bond)", "note": "Its own record lists a doubt. In its adsorbed complex a proton is shared or has passed to a base.", "r²SCAN+rVV10": -1.63, "HSE06-D3(BJ)": -1.54, "rev-vdW-DF2": -1.57, "RPBE": -0.84}], "agreement": {"margin": 0.03, "all methods but RPBE": {"on_each_member's_sign": {"agree": 2, "disagree": 0}, "on_each_pair's_order": {"agree": 0, "disagree": 0, "too_close_to_tell": 1}}, "all methods": {"on_each_member's_sign": {"agree": 2, "disagree": 0}, "on_each_pair's_order": {"agree": 0, "disagree": 0, "too_close_to_tell": 1}}, "HSE06-D3(BJ) against r²SCAN+rVV10": {"on_each_member's_sign": {"agree": 2, "disagree": 0}, "on_each_pair's_order": {"agree": 0, "disagree": 0, "too_close_to_tell": 1}, "mean_difference": 0.09, "mean_absolute_difference_as_percent_of_the_mean_size": 5.5, "mean_absolute_difference_in_changes_between_members_as_percent_of_their_mean_size": null}, "rev-vdW-DF2 against r²SCAN+rVV10": {"on_each_member's_sign": {"agree": 2, "disagree": 0}, "on_each_pair's_order": {"agree": 0, "disagree": 0, "too_close_to_tell": 1}, "mean_difference": 0.055, "mean_absolute_difference_as_percent_of_the_mean_size": 3.4, "mean_absolute_difference_in_changes_between_members_as_percent_of_their_mean_size": null}, "RPBE against r²SCAN+rVV10": {"on_each_member's_sign": {"agree": 2, "disagree": 0}, "on_each_pair's_order": {"agree": 0, "disagree": 0, "too_close_to_tell": 1}, "mean_difference": 0.79, "mean_absolute_difference_as_percent_of_the_mean_size": 48.5, "mean_absolute_difference_in_changes_between_members_as_percent_of_their_mean_size": null}}}, {"quantity": "the reaction energy, in eV", "methods_and_checks": ["Plane-wave PAW DFT on slabs in VASP 6.6.1, with no zero-point terms. A learned potential proposed the structures, r²SCAN+rVV10 converged them, and any other method is a single point on those. Where 17 saddles from the same search were set against experiments, mostly for small molecules on silicon and metals, r²SCAN+rVV10's energy from the gas was off by 0.38 eV on average (70% of their mean size), and too low in 16. Against seven measured activation energies of eliminations from silanes, halodisilanes and germanes in the gas, r²SCAN+rVV10 with zero-point terms was off by 0.18 eV on average (8%), and missed our mark on the changes between like reactions (0.28 eV off, or about 100% of their mean size). On those molecules ωB97M-V (7%) and CCSD(T) (5%) met our marks. The highest step of one atom's removal didn't predict the measured activation energies of eight whole etches of Si and SiO₂, and missed our mark. Three of those, all by halogens or their atoms, had a stage for which no path to a stable product was found, and the other five were off by 0.8 eV on average (about 80%). These checks, and any counts of repeated searches, are from calculations in our DFT code, another code. The quickest 26 of 28 steps that were searched afresh in both codes had the same sort of outcome, though in one a search found only a part of the path. Their r²SCAN+rVV10 barriers and other energies differed by a mean 0.018 eV (under 2%), and by at most 0.05 eV but for two reaction energies (0.13 and 0.28 eV), whose searches probably found different products. The other 2 weren't compared. RPBE has no dispersion term, so can put a state that dispersion binds, as it does a large adsorbed molecule, far too high. The methods' agreement is therefore also counted without it."], "members": [{"member": "to *NH (a back bond)", "note": "Its own record lists a doubt. In its adsorbed complex a proton is shared or has passed to a base.", "r²SCAN+rVV10": -1.37, "HSE06-D3(BJ)": -1.17, "rev-vdW-DF2": -1.15, "RPBE": -0.73}, {"member": "to *O (a back bond)", "note": "Its own record lists a doubt. In its adsorbed complex a proton is shared or has passed to a base.", "r²SCAN+rVV10": -0.84, "HSE06-D3(BJ)": -0.7, "rev-vdW-DF2": -0.74, "RPBE": -0.53}], "agreement": {"margin": 0.03, "all methods but RPBE": {"on_each_member's_sign": {"agree": 2, "disagree": 0}, "on_each_pair's_order": {"agree": 1, "disagree": 0}}, "all methods": {"on_each_member's_sign": {"agree": 2, "disagree": 0}, "on_each_pair's_order": {"agree": 1, "disagree": 0}}, "HSE06-D3(BJ) against r²SCAN+rVV10": {"on_each_member's_sign": {"agree": 2, "disagree": 0}, "on_each_pair's_order": {"agree": 1, "disagree": 0}, "mean_difference": 0.17, "mean_absolute_difference_as_percent_of_the_mean_size": 15.4, "mean_absolute_difference_in_changes_between_members_as_percent_of_their_mean_size": 11.3}, "rev-vdW-DF2 against r²SCAN+rVV10": {"on_each_member's_sign": {"agree": 2, "disagree": 0}, "on_each_pair's_order": {"agree": 1, "disagree": 0}, "mean_difference": 0.16, "mean_absolute_difference_as_percent_of_the_mean_size": 14.5, "mean_absolute_difference_in_changes_between_members_as_percent_of_their_mean_size": 22.6}, "RPBE against r²SCAN+rVV10": {"on_each_member's_sign": {"agree": 2, "disagree": 0}, "on_each_pair's_order": {"agree": 1, "disagree": 0}, "mean_difference": 0.475, "mean_absolute_difference_as_percent_of_the_mean_size": 43.0, "mean_absolute_difference_in_changes_between_members_as_percent_of_their_mean_size": 62.3}}}]}